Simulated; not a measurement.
{"formula": "Sc2Pt2Ga3Ge", "space_group": "Cm", "property": "orbital make-up of the electronic states", "method": {"name": "r²SCAN, with Löwdin's projections of the states", "program": "our DFT code", "known_error": "In our tests on 61 crystals, our DFT code and VASP agreed within 0.05 eV on a centre and 1 point on a share nine times in ten, but another choice of orbitals often changes a share by 10 to 60% of itself, and typically moves a centre by 0.1 eV, or by 0.3 for an early metal's d and 0.7 for a metal's p."}, "notes": ["Our DFT code projects the states on free atoms' orbitals, made orthogonal by Löwdin's method, and our own script averages over energy, so counts and shares are approximate.", "A shell's centre is the mean energy of the middle 80% of its filled states, over all its element's atoms, and its marks are the means around their 10% and 90% points. Its count includes its share of the bonds, so a formally empty shell has one too.", "Energies are from the Fermi level, and states are counted down to −12 eV, or −17 for Sc 3d, Ga 4s, Ga 4p, Ge 4s and Ge 4p. A shell may have gaps between its marks, so its centre is a mean and needn't be a level. Weight in a distant band can pull a mark far out, and the centre too.", "Densities of states are of both spins, and are converged to about 5%, except beside narrow peaks and in dips. Those at the Fermi level are averaged over about 0.1 eV, so beside a steep edge they take in its tail.", "The rest of the states lies in shells that aren't named, such as most elements' outer s, or in no orbital, as between the atoms. Most metals' empty p shells aren't projected on, so their neighbours' counts and shares take in part of that weight.", "The d shell of Sc is wide enough to take in part of the neighbours' states, so its weight in the filled states and at the Fermi level can be too high.", "These states are calculated without spin–orbit coupling, which would split Pt 5d."], "structure": {"cell": {"a": 9.777, "b": 4.231, "c": 6.509, "beta": 90.41}, "sites": [["Sc", "2a", 0, 0, 0], ["Sc", "2a", 0.1676, 0, 0.4987], ["Pt", "2a", 0.2858, 0, 0.9958], ["Pt", "2a", 0.8803, 0, 0.5043], ["Ga", "2a", 0.456, 0, 0.2956], ["Ga", "2a", 0.7095, 0, 0.799], ["Ga", "2a", 0.7127, 0, 0.202], ["Ge", "2a", 0.457, 0, 0.7036]], "relaxed_in": "r²SCAN", "starting_structure": "a calculated one from the Open Quantum Materials Database"}, "values": {"filled_shells": {"Sc 3d": {"electrons_per_atom": 1.8, "centre_eV": -2.38, "lower_mark_eV": -6.7, "upper_mark_eV": -0.4}, "Pt 5d": {"electrons_per_atom": 8.9, "centre_eV": -4.25, "lower_mark_eV": -5.9, "upper_mark_eV": -2.4}, "Ga 4s": {"electrons_per_atom": 1.1, "centre_eV": -7.36, "lower_mark_eV": -10.3, "upper_mark_eV": -2.5}, "Ga 4p": {"electrons_per_atom": 2.4, "centre_eV": -3.84, "lower_mark_eV": -8.5, "upper_mark_eV": -0.9}, "Ge 4s": {"electrons_per_atom": 1.3, "centre_eV": -9.55, "lower_mark_eV": -11.5, "upper_mark_eV": -3.4}, "Ge 4p": {"electrons_per_atom": 2.9, "centre_eV": -4.12, "lower_mark_eV": -7.8, "upper_mark_eV": -1.1}}, "states_at_the_fermi_level_per_eV_per_atom": 0.24, "mean_states_per_eV_per_atom_in_ranges_from_the_fermi_level": {"−1.5 to 0 eV": 0.4, "−0.3 to 0 eV": 0.25, "0 to 0.3 eV": 0.19, "0 to 1.5 eV": 0.46}, "shares_at_the_fermi_level_percent": {"Sc 3d": 49, "Ga 4p": 22, "Pt 5d": 12, "Ge 4p": 7, "Ga 4s": 2, "Ge 4s": 1, "the rest": 6}, "states_at_the_fermi_level_per_eV_per_atom_of_its_element": {"Sc 3d": 0.47, "Pt 5d": 0.12, "Ga 4s": 0.013, "Ga 4p": 0.14, "Ge 4s": 0.015, "Ge 4p": 0.13}}, "ground_state": {"method": "r²SCAN", "program": "our DFT code", "energy_above_hull_meV_per_atom": 14, "magnetic_order": "none"}, "notes_on_the_results": {"notes": ["Within 1.5 eV of the Fermi level the density of states, per eV and atom and averaged over about 0.1 eV, is highest (0.80) at +1.45 eV. Within 1.5 eV of the Fermi level it is lowest (0.16) at +0.25 eV."]}, "run_times": {"this_property": ["Our DFT code, r²SCAN single point with density of states (8 atoms, 486 k-points, 2,890-point k-mesh for the density of states): 48 s on 16 vCPUs (AMD EPYC)."]}}